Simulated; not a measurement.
{"formula": "La8NiRuRh2", "space_group": "P2/m", "property": "Mössbauer parameters", "of": {"nucleus": "99Ru"}, "method": {"name": "r²SCAN", "program": "dft", "known_error": "In our tests its isomer shifts missed 11 measured ones by 0.06 mm/s on average, of a range of 1.9."}, "notes": ["The parameters are for atoms at rest. Velocities are for the γ ray of 89.4 keV. The coupling is eQVzz, for the excited level's tabulated quadrupole moment Q of +231 mb (Stone, IAEA, INDC(NDS)-0833, 2021).", "The isomer shift is against Ru metal, from the density at the nucleus by a straight line that is fitted to the measured shifts of 11 sites. Four of those are complex ions, which we calculated in salts of our own choice. We haven't compared this nucleus's calculated couplings with measured ones.", "Where the asymmetry is near 1, the signs and Vzz's axis say little."], "structure": {"cell": {"a": 6.778, "b": 8.469, "c": 6.812, "beta": 90.62}, "sites": [["La", "2m", 0.2874, 0, 0.675], ["La", "2n", 0.2813, 0.5, 0.6757], ["La", "4o", 0.2115, 0.2504, 0.1706], ["Ni", "1a", 0, 0, 0], ["Ru", "1b", 0, 0.5, 0], ["Rh", "2l", 0.5, 0.2492, 0.5]], "relaxed_in": "r²SCAN", "starting_structure": "a calculated one from the Alexandria database"}, "values": {"sites": {"Ru": {"isomer_shift_mm_per_s": 0.42, "quadrupole_coupling_mm_per_s": -0.38, "Vzz_1e21_V_per_m2": -4.89, "asymmetry": 0.94, "Vzz_axis": "towards a neighbouring La"}}}, "ground_state": {"method": "r²SCAN", "program": "dft", "energy_above_hull_meV_per_atom": 43, "magnetic_order": "none"}, "notes_on_the_results": {"notes": ["By Löwdin's projections, Ru's d orbitals hold 7.55 electrons, and dxy + dx²−y² − (dxz + dyz)/2 − dz² is +0.03, with z along the axis of Vzz. These counts move charge from anions to cations, so they compare only between sites with like neighbours, and to about 0.03 electron. A positive imbalance makes Vzz more positive, but uneven p orbitals, which aren't counted, often outweigh it."]}, "run_times": {"this_property": ["r²SCAN single point with electric field gradients, 2 runs (12 atoms): 23 s (240 k-points) and 45 s (490 k-points) on 16 vCPUs (AMD EPYC).", "r²SCAN single point (12 atoms, 240 k-points): 32 s on 16 vCPUs (AMD EPYC).", "Together these used 27 vCPU-minutes."]}}